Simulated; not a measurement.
{"formula": "Mg2Cu6P5", "space_group": "I4/mmm", "property": "relaxed structure and formation energy", "method": {"name": "r²SCAN", "program": "dft", "known_error": "On compounds other than oxides and halides in our tests, it missed measured formation enthalpies by 0.06 eV per atom and volumes by 1.6% on average. Its competing phases and elements may have used any of our builds. Put on one zero, their energies agreed within 0.13 meV per atom in nine of ten, but about one magnetic run in fifty ended in another state."}, "notes": ["A learned potential took the relaxation's first steps, and DFT finished it. No distortion of lower symmetry was looked for, except any that an order of spins or orbitals brings, so the crystal may be unstable against one.", "The hull is built from a list of measured and predicted phases of these elements, in the same method. Most of those were relaxed by a learned potential and then loosely by DFT, which in a few left the potential's cell as it was.", "In our tests the cohesive energies of 22 transition metals missed by 0.4 eV per atom on average, and a compound carries its elements' errors in proportion.", "The states at the Fermi level are averaged over about 0.1 eV.", "A label such as Cu1 counts that element's sites, in the structure's order.", "The formation energy is relative to hcp Mg, fcc Cu and black P (measured enthalpies usually start from red P or else from white P, which lies higher).", "Our list of phases has no other structure of this formula, so none was compared."], "structure": {"cell": {"a": 3.886, "c": 24.637}, "sites": [["Mg", "4e", 0, 0, 0.1477], ["Cu", "4d", 0, 0.5, 0.25], ["Cu", "8g", 0, 0.5, 0.0573], ["P", "2a", 0, 0, 0], ["P", "4e", 0, 0, 0.3024], ["P", "4e", 0, 0, 0.3919]], "relaxed_in": "r²SCAN", "before_relaxation": {"source": "a guess, made by putting other elements into another crystal's structure, and relaxing or resizing it with learned potentials", "space_group": "I4/mmm", "cell": {"a": 3.921, "c": 24.253}, "sites": [["Mg", "4e", 0, 0, 0.1497], ["Cu", "4d", 0, 0.5, 0.25], ["Cu", "8g", 0, 0.5, 0.0563], ["P", "2a", 0, 0, 0], ["P", "4e", 0, 0, 0.303], ["P", "4e", 0, 0, 0.3928]]}}, "values": {"formation_energy_eV_per_atom": -0.204, "energy_above_hull_meV_per_atom": 106, "cohesive_energy_eV_per_atom": 3.57, "band_gap_eV": 0.0, "states_at_fermi_level_per_eV_per_atom": 0.23, "unenhanced_sommerfeld_coefficient_mJ_per_K2_per_mol_of_atoms": 0.55, "density_g_per_cm3": 5.22, "volume_Å3_per_atom": 14.31, "magnetic_order": "none", "dimensions_of_bonding": 3, "is_polar": false, "nearest_neighbours_Å": {"P–P": 2.2, "Cu–P": 2.31, "Mg–P": 2.92}, "neighbours": {"Mg": "8 P (4 at 2.92 and 4 at 3.01 Å) and 4 Cu at 2.96 Å", "Cu1": "4 P at 2.33 Å and 4 Cu at 2.75 Å [CuP₄ tetrahedron]", "Cu2": "4 P (2 at 2.31 and 2 at 2.40 Å), 5 Cu (4 at 2.75 and 1 at 2.83 Å) and 2 Mg at 2.96 Å [CuP₄ tetrahedron, angles 108 to 114°]", "P1": "8 Cu at 2.40 Å", "P2": "1 P at 2.20 Å, 4 Cu at 2.33 Å and 4 Mg at 3.01 Å", "P3": "1 P at 2.20 Å, 4 Cu at 2.31 Å and 4 Mg at 2.92 Å"}, "shortest_distances_of_other_pairs_Å": {"Mg–Mg": 3.89}, "lowest_mixture_of_other_formulas": [{"formula": "MgCuP", "space_group": "Pnma", "share_of_atoms": 0.462, "formation_energy_eV_per_atom": -0.511, "structure_is_from": "the Materials Project"}, {"formula": "Cu2P", "space_group": "Fm-3m", "share_of_atoms": 0.385, "formation_energy_eV_per_atom": -0.123, "structure_is_from": "Alexandria"}, {"formula": "CuP2", "space_group": "P2_1/c", "share_of_atoms": 0.154, "formation_energy_eV_per_atom": -0.169, "structure_is_from": "the Materials Project"}], "energy_above_that_mixture_meV_per_atom": 106}, "notes_on_the_results": {"notes": ["Through its 8 P, Mg shares faces with 4 Mg, edges with 4 Mg and 8 Cu, and corners with 16 Cu. Through its 4 P, Cu1 shares edges with 4 Mg and 4 Cu, and corners with 8 Mg and 4 Cu (Cu–P–Cu 113°). Through its 4 P, Cu2 shares edges with 2 Mg and 5 Cu, and corners with 4 Mg and 10 Cu (Cu–P–Cu 108 to 180°).", "The relaxed crystal is itself among the listed phases, one built by analogy with a form of Ca₂Cu₆P₅.", "No lower state came from starting with parallel spins."]}, "run_times": {"relaxation_and_ground_state": ["The learned potential PET-MAD, first guess at the structure, which DFT may not use (13 atoms): 10 s on 4 vCPUs (AMD EPYC).", "r²SCAN single point, 5 runs (13 atoms): from 14 s (49 k-points, spin-polarised) to 27 s (484 k-points) on 4 vCPUs (Intel Xeon), summing to 1.7 min.", "r²SCAN relaxation (13 atoms, 200 k-points, 6 steps): 12 s on 16 vCPUs (Intel Xeon).", "r²SCAN single point with band energies (13 atoms, 256 k-points, bands at 119 k-points): 8 s on 16 vCPUs (AMD EPYC).", "Together these used 13 vCPU-minutes."]}}